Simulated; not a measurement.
{"formula": "Mg4Ag5Al", "space_group": "P4/mmm", "property": "relaxed structure and formation energy", "method": {"name": "r²SCAN", "program": "dft", "known_error": "On alloys and other crystals with few anions or none in our tests, it missed measured formation enthalpies by 0.05 eV per atom and volumes by 1.5% on average. Its competing phases and elements may have used any of our builds. Put on one zero, their energies agreed within 0.13 meV per atom in nine of ten, but about one magnetic run in fifty ended in another state."}, "notes": ["A learned potential took the relaxation's first steps, and DFT finished it. No distortion of lower symmetry was looked for, except any that an order of spins or orbitals brings, so the crystal may be unstable against one.", "The hull is built from a list of measured and predicted phases of these elements, in the same method. Most of those were relaxed by a learned potential and then loosely by DFT, which in a few left the potential's cell as it was.", "In our tests the cohesive energies of 22 transition metals missed by 0.4 eV per atom on average, and a compound carries its elements' errors in proportion.", "The states at the Fermi level are averaged over about 0.1 eV.", "A label such as Mg1 counts that element's sites, in the structure's order.", "The formation energy is relative to hcp Mg, fcc Ag and fcc Al.", "Our list of phases has no other structure of this formula, so none was compared."], "values": {"formation_energy_eV_per_atom": -0.175, "energy_above_hull_meV_per_atom": 18, "cohesive_energy_eV_per_atom": 2.65, "band_gap_eV": 0.0, "states_at_fermi_level_per_eV_per_atom": 0.25, "unenhanced_sommerfeld_coefficient_mJ_per_K2_per_mol_of_atoms": 0.6, "density_g_per_cm3": 6.26, "volume_Å3_per_atom": 17.6, "magnetic_order": "none", "dimensions_of_bonding": 3, "is_polar": false, "nearest_neighbours_Å": {"Ag–Al": 2.75, "Mg–Ag": 2.84}, "neighbours": {"Mg1": "8 Ag at 2.86 Å and 4 Mg at 3.23 Å", "Mg2": "8 Ag (4 at 2.84 and 4 at 2.89 Å), 4 Mg at 3.23 Å and 1 Al at 3.30 Å", "Ag1": "8 Mg at 2.86 Å and 4 Ag at 3.23 Å", "Ag2": "8 Mg (4 at 2.84 and 4 at 2.86 Å) and 4 Ag at 3.23 Å", "Ag3": "4 Al at 2.75 Å, 4 Mg at 2.89 Å and 5 Ag (1 at 3.07 and 4 at 3.23 Å)", "Al": "8 Ag at 2.75 Å, 4 Al at 3.23 Å and 2 Mg at 3.30 Å"}, "lowest_mixture_of_other_formulas": [{"formula": "Mg5Ag6Al", "space_group": "Immm", "share_of_atoms": 0.9, "formation_energy_eV_per_atom": -0.197, "structure_is_from": "Alexandria"}, {"formula": "MgAg2Al", "space_group": "Fm-3m", "share_of_atoms": 0.1, "formation_energy_eV_per_atom": -0.158, "structure_is_from": "the Materials Project"}], "energy_above_that_mixture_meV_per_atom": 18}, "structure": {"cell": {"a": 3.231, "c": 16.859}, "sites": [["Mg", "2g", 0, 0, 0.1017], ["Mg", "2g", 0, 0, 0.3043], ["Ag", "1c", 0.5, 0.5, 0], ["Ag", "2h", 0.5, 0.5, 0.2037], ["Ag", "2h", 0.5, 0.5, 0.4089], ["Al", "1b", 0, 0, 0.5]], "relaxed_in": "r²SCAN", "before_relaxation": {"source": "a calculated one from the Alexandria database", "space_group": "P4/mmm", "cell": {"a": 3.361, "c": 16.039}, "sites": [["Mg", "2g", 0, 0, 0.1013], ["Mg", "2g", 0, 0, 0.3032], ["Ag", "1c", 0.5, 0.5, 0], ["Ag", "2h", 0.5, 0.5, 0.2035], ["Ag", "2h", 0.5, 0.5, 0.4065], ["Al", "1b", 0, 0, 0.5]]}}, "notes_on_the_results": {"notes": ["No lower state came from starting with parallel spins."]}, "run_times": {"relaxation_and_ground_state": ["The learned potential PET-MAD, first guess at the structure, which DFT may not use (10 atoms): 13 s on 4 vCPUs (AMD EPYC).", "r²SCAN single point, 5 runs (10 atoms): from 9 s to 13 s (both of those: 256 k-points, spin-polarised, light settings) on 4 vCPUs (AMD EPYC), summing to 50 s.", "r²SCAN relaxation, 2 runs (10 atoms): 10 s (256 k-points, 7 steps) and 15 s (484 k-points, 5 steps) on 16 vCPUs (AMD EPYC).", "r²SCAN single point with band energies (10 atoms, 288 k-points, bands at 145 k-points): 9 s on 16 vCPUs (AMD EPYC).", "Together these used 13 vCPU-minutes."]}}